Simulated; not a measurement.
{"conductor": "Ti (hcp)", "boundary": "(21-32) twin boundary", "disorientation_deg": 50, "series": ["The resistance of grain boundaries in Ti (hcp): twins by 180° about the boundary's normal", "The resistance of the (21-32) twin boundary in hcp conductors"], "method": "Landauer transmission at zero bias between two semi-infinite perfect crystals, from plane-wave PAW DFT in our DFT code, in r²SCAN, PBEsol and LDA, all on one structure. The junction's potential comes from a slab of 124 atoms, with about 15 Å or more of each crystal, k-points that span 38 Å or more, a Gaussian smearing of 0.1 eV and no search for lower electronic states. Each crystal's potential comes from a bulk run of its own. The plane waves fade out smoothly around 360 eV in r²SCAN, 330 eV in PBEsol and 360 eV in LDA. The conductance per area, G, is averaged over the electrons' energies at 300 K, with the atoms at rest, and is summed over 540 inequivalent k-points in r²SCAN, which the program refined. With G₁ and G₂ the perfect crystals' ballistic conductances, the specific resistance is 1/G − (1/G₁ + 1/G₂)/2, a formula that takes the arriving electrons' directions to be randomised. G is both spins' sum, as if they mixed freely in the crystals. 1 fΩ m² is 10⁻¹⁵ Ω m². In r²SCAN, PBEsol and LDA we left out the program's second self-consistent run, at 300 K and on refined k-points.", "structure_found_by": "The clean boundary is flat, ordered and at 0 K. 13,185 trials on interatomic potentials, ranked by the learned potential PET-MAD, proposed its forms. r²SCAN relaxed the best in a periodic bicrystal, whose boundaries are about 12 Å apart, and this is the lowest that ended soundly, or the simplest that ties with it. It was then set between two perfect crystals at r²SCAN's lattice, which were held at the offset of that bicrystal's grains, and r²SCAN relaxed the 25 Å between them again, in a slab with about 7 Å or more of each.", "tests": "On 15 ordered grain boundaries in 11 conductors, 25 Å of each crystal in the slab changed the resistance by at most 0.5%. Relaxing a region about 10 Å thicker around each of those boundaries changed its resistance by at most 2%. As a second code, SIESTA with TBtrans repeated 200 of our smaller ordered boundaries in PBEsol, on the same structures and by the same formula. Of those, 95 had a guest, and 183 were drawn at random. It gave no result on 2 more. Our DFT code's whole resistance differed from SIESTA's by a median 1.3%, and by at most 20%.", "lab_check": "This method missed its lab check. As a share of what measured polycrystals show for each boundary crossed, which is itself uncertain by up to twofold, the median resistance of clean coincidence boundaries was about 90% in Al, 20% in Cu and 20% in Ni. Against less certain measurements it was about 50% in Au and 80% in Mo. Aluminium's coherent twin resisted 9 times as much as in its one measurement, in each of two programs. Earlier studies by this method missed too, as real boundaries in bulk metals resisted more than the calculated ones.", "doubts": ["Some of these results are doubtful; see the notes after them."], "results": {"r²SCAN": {"specific_resistance_fOhm_m2": 2.71, "conductance_per_fOhm_m2": 0.23, "perfect_crystal's_ballistic_conductance_per_fOhm_m2": 0.611, "percent_of_channels_reflected": 62.3, "specific_resistance_by_spin_fOhm_m2": {"up": 5.43, "down": 5.39}, "program's_estimate_of_the_k_sum's_error_in_the_conductance_percent": 0.8}, "PBEsol": {"specific_resistance_fOhm_m2": 2.41, "conductance_per_fOhm_m2": 0.2511, "perfect_crystal's_ballistic_conductance_per_fOhm_m2": 0.637, "percent_of_channels_reflected": 60.6, "specific_resistance_by_spin_fOhm_m2": {"up": 4.83, "down": 4.83}, "program's_estimate_of_the_k_sum's_error_in_the_conductance_percent": 0.8}, "LDA": {"specific_resistance_fOhm_m2": 2.4, "conductance_per_fOhm_m2": 0.2531, "perfect_crystal's_ballistic_conductance_per_fOhm_m2": 0.643, "percent_of_channels_reflected": 60.6, "specific_resistance_by_spin_fOhm_m2": {"up": 4.79, "down": 4.79}, "program's_estimate_of_the_k_sum's_error_in_the_conductance_percent": 0.8}}, "range_across_methods_as_percent_of_their_mean": 12.5, "resistivity_that_one_such_boundary_across_a_line_every_10_nm_would_add_uOhm_cm": {"r²SCAN": 27.1, "PBEsol": 24.1, "LDA": 24.0}, "copper_calculated_likewise": {"boundary": "Σ5 (210)[001] symmetric tilt boundary", "specific_resistance_fOhm_m2": {"r²SCAN": 0.142, "PBEsol": 0.14, "LAK": 0.146}, "this_boundary's_over_that": {"r²SCAN": 19, "PBEsol": 17}}, "the_boundary": {"about": "In r²SCAN, for the clean boundary in the periodic bicrystal. A bond joins atoms within 3.52 Å. An atom is disturbed if its neighbours lie, as a root mean square, over a tenth of the shortest bond from their places in either grain. The grains are distorted even in their middles, so the bicrystal's two boundaries interact. ", "lattice_constants_A": [2.936, 2.936, 4.638], "energy_J_m2": 0.784, "excess_volume_A3_per_A2": 0.04, "repeat's_area_A2": 39.0, "the_boundary's_plane_is": "no mirror or glide plane", "disturbed_atoms_per_nm2": 33.3, "net_bonds_missing_per_nm2": 2.6, "shortest_distances_A": {"bicrystal": {"Ti–Ti": 2.55}, "bulk": {"Ti–Ti": 2.87}}}, "its_electrons": {"method": "r²SCAN", "percent_reflected_at_0.15_eV_below_the_Fermi_level_at_it_and_0.15_eV_above": [59, 62, 67], "least_and_most_moment_muB": {"Ti": [-0.28, 0.67]}}, "structure": {"repeat_in_the_plane_A": [[5.4893, 0.0, 0.0], [2.3492, 7.1042, 0.0]], "lower_crystal": {"fills_the_heights_below_A": -0.147, "vectors_A": [[5.4893, 0.0, 0.0], [2.3492, 7.1042, 0.0], [-0.785, 2.6859, 0.8878]], "atoms_A": [["Ti", 5.245, 4.161, 5.032], ["Ti", 4.071, 1.822, 6.215]]}, "atoms_between_A": [["Ti", 5.636, 4.334, 0.004], ["Ti", 2.891, 4.94, 0.597], ["Ti", 4.85, 7.019, 0.894], ["Ti", 5.242, 0.519, 1.483], ["Ti", 1.725, 2.596, 1.769], ["Ti", 4.466, 3.198, 2.376], ["Ti", 6.429, 5.278, 2.674], ["Ti", 3.682, 5.892, 3.257], ["Ti", 3.289, 0.854, 3.577], ["Ti", 0.554, 1.481, 4.117], ["Ti", 2.524, 3.576, 4.436], ["Ti", 5.258, 4.171, 5.065], ["Ti", 7.209, 6.243, 5.348], ["Ti", 4.442, 6.824, 5.962], ["Ti", 4.113, 1.787, 6.179], ["Ti", 1.374, 2.408, 6.74], ["Ti", 3.301, 4.471, 7.158], ["Ti", 6.081, 5.131, 7.719], ["Ti", 0.13, 0.135, 8.12], ["Ti", 2.862, 0.772, 8.503], ["Ti", 4.95, 2.765, 8.757], ["Ti", 2.191, 3.302, 9.626], ["Ti", 4.063, 5.505, 9.701], ["Ti", 6.779, 5.949, 10.472], ["Ti", 3.807, 1.548, 10.941], ["Ti", 1.041, 0.753, 10.937], ["Ti", 5.511, 3.702, 11.44], ["Ti", 3.119, 4.789, 12.193], ["Ti", 2.107, 2.354, 12.822], ["Ti", 5.277, 6.78, 12.928], ["Ti", 4.895, 2.169, 13.43], ["Ti", 2.568, 6.854, 13.774], ["Ti", 6.306, 4.526, 14.139], ["Ti", 3.46, 4.045, 14.854], ["Ti", 1.415, 1.89, 15.324], ["Ti", 4.103, 1.07, 15.693], ["Ti", 4.492, 6.226, 15.973], ["Ti", 7.258, 5.632, 16.636], ["Ti", 5.307, 3.497, 16.887], ["Ti", 2.589, 2.985, 17.575], ["Ti", 0.616, 0.875, 17.813], ["Ti", 3.36, 0.282, 18.345], ["Ti", 3.762, 5.307, 18.661], ["Ti", 6.506, 4.678, 19.267], ["Ti", 4.55, 2.601, 19.596], ["Ti", 1.804, 1.973, 20.181], ["Ti", 7.657, 7.015, 20.453], ["Ti", 4.923, 6.415, 21.048], ["Ti", 2.976, 4.328, 21.334], ["Ti", 5.725, 3.733, 21.944], ["Ti", 3.764, 1.65, 22.246], ["Ti", 1.016, 1.032, 22.823], ["Ti", 6.898, 6.064, 23.121], ["Ti", 4.153, 5.447, 23.717], ["Ti", 2.191, 3.373, 24.014], ["Ti", 4.937, 2.765, 24.614]], "upper_crystal": {"fills_the_heights_above_A": 24.754, "vectors_A": [[-5.4893, 0.0, 0.0], [-2.3492, -7.1042, 0.0], [0.785, -2.6859, 0.8878]], "atoms_A": [["Ti", 2.593, 2.943, 17.504], ["Ti", 3.768, 5.282, 18.688]]}}, "notes_on_the_results": {"doubts": ["In PBEsol and LDA: the program warned of lost moment."]}, "run_times": ["r²SCAN relaxation between two leads, in our DFT code (88 atoms): 73 s on one H100.", "r²SCAN transmission in our DFT code (124 atoms): 246 s on one H100.", "PBEsol transmission in our DFT code (124 atoms): 247 s on one H100.", "LDA transmission in our DFT code (124 atoms): 264 s on one H100."]}